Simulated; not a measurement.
{"formula": "Sr2NbN3", "space_group": "C2/c", "property": "point defect", "of": {"defect": "N vacancy", "site": ["N", "8f", 0.1669, 0.338, 0.3749]}, "method": {"name": "HSE06 supercell at one k-point, with the atoms held where r²SCAN left them after a search in PBEsol, and corrected for its size", "program": "VASP 6.6.1, with our DFT code for the band gap and the permittivities, our DFT code for the search for higher spins, and pydefect 0.10.1 for the correction", "known_error": "Seven anion vacancies' levels were 0.5 eV from measured ones on average."}, "notes": ["The remaining notes are on the crystal's structure and ground state.", "The gap in r²SCAN is typically 20 to 30% too narrow, by our tests."], "caution": "Some of these results are doubtful; see the notes after them.", "values": {"host_band_gap_eV": 3.36, "stable_charges": [2, 1, 0, -1], "further_charges_may_be_stable": true, "transition_levels": [{"charges": "+2/+1", "above_valence_band_eV": 1.05, "below_conduction_band_eV": 2.31}, {"charges": "+1/0", "above_valence_band_eV": 2.52, "below_conduction_band_eV": 0.84}, {"charges": "0/-1", "above_valence_band_eV": null, "below_conduction_band_eV": null}]}, "structure": {"cell": {"a": 6.022, "b": 11.237, "c": 12.567, "beta": 92.53}, "sites": [["Sr", "8f", 0.2301, 0.1157, 0.4227], ["Sr", "8f", 0.2414, 0.2017, 0.8578], ["Nb", "8f", 0.2333, 0.4987, 0.3368], ["N", "4e", 0, 0.5874, 0.25], ["N", "4e", 0, 0.998, 0.25], ["N", "8f", 0.1669, 0.338, 0.3749], ["N", "8f", 0.2097, 0.0929, 0.0406]], "relaxed_in": "r²SCAN", "starting_structure": "a calculated one from the Materials Project"}, "ground_state": {"method": "r²SCAN", "program": "our DFT code", "energy_above_hull_meV_per_atom": 0, "magnetic_order": "none"}, "notes_on_the_results": {"notes": ["Charges from +3 to −1 were calculated, in a supercell of 72 atoms whose images lie 10.6 Å apart. There, at one mean-value k-point, away from Γ, VASP relaxed eleven defect structures with PBEsol, and then, with r²SCAN, the best at each charge that the defect held. A relaxation stops, often at its first step in the second functional, once it is predicted to gain under 4 meV more in the first or 8 meV in the second, and that gain is counted. One that runs out of steps may have up to 50 meV left. The size correction (after Kumagai and Oba) uses a static permittivity of 13.2 to 16.3 by axis. Of three sites it is on the one that is lowest at a charge of +3, by 1.57 and 1.63 eV in PBEsol. Its other charges were started only there, and on another site its levels may differ. Of the four sites that N has, only three were calculated.", "VASP then ran HSE06 on five of the defect's structures and on the perfect cell, with the atoms held. Those are the states that were stable in r²SCAN or might become so, and the hybrid hasn't tested any other charge. The valence-band top is the perfect cell's highest level, moved by r²SCAN's step from its k-point to the true top, and the gap of 3.4 eV is HSE06's by our DFT code.", "As the Fermi level rises through the gap, the defect's charge seems to go from +2 to +1, then 0, then −1. (+2/+1) lies 1.05 eV above the valence-band top and 2.31 eV below the conduction-band bottom. (+1/0) lies 2.52 eV above the valence-band top and 0.84 eV below the conduction-band bottom.", "At a charge of +2, with one unpaired electron and 68% of the atoms' spin on one Nb, its nearest Nb (at first 1.91 Å away) moves by under 0.05 Å on average. At a charge of +1, its nearest Nb (at first 1.91 Å away) moves about 0.1 Å outwards. At a charge of 0, with one unpaired electron and 54% of the atoms' spin on one Nb, its nearest Nb (at first 1.91 Å away) moves about 0.05 Å outwards. At a charge of −1, its nearest Nb (at first 1.91 Å away) moves about 0.05 Å outwards.", "Where a closed shell's last filled and first empty orbitals lay close in energy and were at least partly localised, our DFT code relaxed it in r²SCAN both without spin and as a triplet. For the charge of −1, where they lay 0.39 eV apart, the triplet was then relaxed in VASP too, and there it lies 0.21 eV higher than the closed shell once the spread carriers have moved with the band edges (no higher or lower before). So the spin at −1 is unsure in r²SCAN. Our DFT code then ran HSE06 on both spins, each held at its own structure in r²SCAN. In HSE06 the triplet at −1 is 0.01 eV lower than the closed shell, but the closed shell is kept, since the other's wide orbital gains too much by exchange with itself in so small a cell. That is too near for HSE06 to settle the spin. No state with opposed spins and no net moment was sought.", "At a charge of +2, HSE06 leaves a force of 0.8 eV/Å, net of any in the perfect cell, on an atom, so that state might gain up to some tenths of an eV by relaxing.", "The study in r²SCAN has these doubts, which the hybrid hasn't tested. A separate search, for the crystal's doping limits, found this defect lower, with a formation energy at the valence-band top of 3.64 eV at a charge of −1, 6.71 eV at −2 and 10.58 eV at −3, though perhaps on another site. So a stable charge or a level may be missing or wrong here.", "HSE06 often makes so wide a gap too narrow, by a few tenths of an eV or, in the widest, by over 2 eV, so levels may lie further from one edge or both than is given, and one just inside the true gap may be missed.", "At some charges this defect may have a lower structure than the one that is described here, on this site or another. So the values that this is likeliest to change aren't given, and the others are for the structures that were found.", "The remaining notes are on the crystal's structure and ground state.", "Learned potentials relaxed some other structures of this formula and put them higher, and DFT didn't calculate them, so one may still be lower."]}, "run_times": {"this_property": ["Our DFT code, r²SCAN single point (24 atoms, 24 k-points): 12 s on 4 vCPUs (AMD EPYC).", "Our DFT code, HSE06 single point with band energies (24 atoms, 24 k-points, bands at 6 k-points): 3.8 min on 16 vCPUs (AMD EPYC).", "Our DFT code, r²SCAN single point with band energies (24 atoms, 50 k-points, bands at 4 k-points): 10 s on 16 vCPUs (AMD EPYC).", "Our DFT code, r²SCAN DFPT Γ-point phonons, permittivity and Born charges with their ground state (24 atoms, 40 k-points, further k-points of its own for the field's response): 2.0 min on 16 vCPUs (AMD EPYC).", "pydefect, finite-size charge corrections, 19 runs: 2 to 3 s each on 4 vCPUs (AMD EPYC), summing to 41 s.", "Our DFT code, r²SCAN relaxation of a supercell's atoms, to compare its spins, 2 runs (71 atoms, 1 k-point): 2.4 min (4 steps) and 16 min (spin-polarised, 7 steps) on 4 vCPUs (Intel Xeon).", "Our DFT code, HSE06 single point of a supercell, to compare its spins, 2 runs (71 atoms, 1 k-point): 3.2 min and 7.1 min (spin-polarised) on 4 vCPUs (Intel Xeon).", "Its runs, timed or not, include those on the perfect crystal, and the semilocal search for the defect's structures."]}}